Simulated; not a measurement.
{"formula": "CsIn(HPO4)2", "space_group": "P2_1/c", "property": "spin–orbit splittings at the band edges", "method": {"name": "r²SCAN with spin–orbit coupling", "program": "dft", "known_error": "In our tests on 11 semiconductors with no atom heavier than tellurium, r²SCAN's split-off energies were typically 5% under the measured ones (in Carrier and Wei, arXiv:cond-mat/0403409), while its gaps are usually too narrow, and its spin splittings have had only one test against measurement (Sakano et al., arXiv:1205.3005)."}, "notes": ["The bands, and so the gap, were made self-consistent with spin–orbit coupling, with no atom moved.", "The crystal has an inversion, which with time reversal keeps every level twofold, so no band's spins are split.", "The remaining notes are on the crystal's structure and ground state.", "The gap in r²SCAN is typically 20 to 30% too narrow, by our tests."], "values": {"r²SCAN_gap_without_the_coupling_eV": 4.98, "r²SCAN_gap_with_the_coupling_eV": 4.99, "valence_top_at": "Γ", "conduction_bottom_at": "Γ", "valence_spin_splitting_meV": 0, "valence_spin_splitting_coefficient_α_eV_Å": 0, "conduction_spin_splitting_meV": 0, "conduction_spin_splitting_coefficient_α_eV_Å": 0}, "structure": {"cell": {"a": 5.347, "b": 9.208, "c": 14.815, "beta": 94.25}, "sites": [["Cs", "4e", 0.2371, 0.0022, 0.3908], ["In", "4e", 0.2533, 0.5377, 0.351], ["H", "4e", 0.237, 0.2079, 0.0467], ["H", "4e", 0.3326, 0.7043, 0.1746], ["P", "4e", 0.2118, 0.6525, 0.5614], ["P", "4e", 0.2693, 0.2411, 0.6917], ["O", "4e", 0.0625, 0.1543, 0.2128], ["O", "4e", 0.067, 0.1236, 0.9261], ["O", "4e", 0.2377, 0.0907, 0.7314], ["O", "4e", 0.2505, 0.6828, 0.4624], ["O", "4e", 0.2551, 0.2064, 0.5855], ["O", "4e", 0.2824, 0.6959, 0.1088], ["O", "4e", 0.3785, 0.5344, 0.6038], ["O", "4e", 0.4685, 0.6987, 0.2799]], "relaxed_in": "r²SCAN", "starting_structure": "a measured one from the Crystallography Open Database"}, "ground_state": {"method": "r²SCAN", "program": "dft", "energy_above_hull_meV_per_atom": 0, "magnetic_order": "none"}, "notes_on_the_results": {"notes": ["Without the coupling, neither edge is a threefold level that lies clear of the other bands, so no split-off energy is given."]}, "run_times": {"this_property": ["r²SCAN+SOC single point with band energies (56 atoms, 16 k-points, with a search for the band edges over many further k-points): 29 s on 16 vCPUs (AMD EPYC)."]}}